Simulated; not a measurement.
{"material": "amorphous SiO₂/largely crystalline HfO₂ with an oxide layer of 75% P and 25% Ti", "family": "dipole layers between amorphous silica and largely crystalline hafnia", "design": {"dopant": "P", "codopant": "Ti", "share": 25}, "added_cations_1e14_per_cm2": {"P": 5.44, "Ti": 1.81}, "method": "Learned potentials made this structure. NEP89 quenched the two films, and PET-MAD relaxed them, and then, with every mass set to 25 u, melted the middle of the stack at 5000 K, held it at 3200 K for 4.5 ps, cooled it to 1400 K in 9 ps and then to 100 K, and relaxed it. r²SCAN at 500 eV (PAW, Γ point, dipole correction) then relaxed it for up to 12 steps, towards 0.12 eV/Å. Atoms tagged 0 stayed where the potentials put them, and those tagged 2 moved as one body. The undoped stacks' and crystalline oxides' values were calculated beforehand in the DFT code, with the same PAW files. A threshold shift is the vacuum step of a blank, which is the same stack with a layer of HfO₂, less this stack's. Each film's order is measured by the strongest Bragg peak of its outermost 12 cations, which is 1 in a perfect crystal. With only that many atoms, even a glass has a sizeable peak by chance. They are mostly atoms that are held during the melt, so either film can be less ordered nearer the layer. A cell counts only if a chain of bonds to oxygen joins the silica to the hafnia. By our own rule, a bond is within 1.25 times the sum of two covalent radii, or 3.1 Å for Ag, Cd, Hg, Tl, Pb, Bi and Po. This test wasn't applied to the blank's cells, or to those of the check against measurements. In trials with P alone, no chain of bonds joined the silica to the hafnia in 3 of 16 cells. The shift of such a cell is that of two separate faces with the oxide between them, and not of a bonded gate stack.", "check_against_measurements": "This method missed its check: for six elements, differences between mean shifts were 0.32 V off, where 0.25 was allowed and predicting no change gives 0.44. That supports a large change's direction, and not its size. The other quantities are unchecked. No measured shift was compared for P. Measured with Ti alone, in other stacks: about +0.25 V for 1 nm of its oxide (Maeng et al., Applied Physics Letters 96, 082905, 2010).", "limits": "There is no silicon channel, gate metal or fixed charge, and the layer was put at the interface by hand. The potentials have no explicit long-range electrostatics. PET-MAD's energies favour large dipoles more than r²SCAN's do, so it probably exaggerates differences between layers. The slab's free faces can set its gap. The melt's height is fixed by an assumed volume for each oxide, which the added thickness mostly repeats.", "zero_of_the_shifts": "The blank only adds HfO₂ to HfO₂, which should shift nothing, yet its vacuum step lies 0.26 ± 0.05 V from that of the stack with no layer, for an unknown cause. So the zero of these shifts is unsure by about that much, and those from the blank were mostly more negative than the measured ones.", "threshold_shift_of_all_cells_V": {"mean": -0.419, "standard_error": 0.09, "cells": 112, "mean_from_the_stack_with_no_layer": -0.178}, "left_out_of_the_mean_because": "the gap was under 0.2 eV", "r2SCAN": {"vacuum_step_hafnia_less_silica_eV": 2.236, "slab_gap_eV": 0.076, "highest_filled_state_shares": {"O": 0.96, "Si": 0.0, "Hf": 0.04, "P": 0.0, "Ti": 0.0}, "lowest_empty_state_shares": {"O": 0.2, "Si": 0.01, "Hf": 0.0, "P": 0.01, "Ti": 0.78}, "threshold_shift_V": -4.164, "largest_force_left_eV_per_angstrom": 0.09, "dopants": {"P": {"effective_coordination_number": 3.91, "oxygen_bond_angstrom": 1.537, "share_of_its_oxygens_on_Si": 0.25, "share_of_its_oxygens_on_Hf": 0.58}, "Ti": {"effective_coordination_number": 3.9, "oxygen_bond_angstrom": 1.823, "share_of_its_oxygens_on_Si": 0.44, "share_of_its_oxygens_on_Hf": 0.11}}, "strongest_Bragg_peak_of_the_outermost": {"Hf": 1.0, "Si": 0.71}, "fewest_bonds_to_cut_to_part_the_films": 6, "Si_O_Si_bridges": 44, "oxygens_on_one_Si": 9, "O_O_bonds": 0}, "structure_from_the_learned_potentials": {"cell_angstrom": [10.5, 10.5, 30.0], "elements": "O O O O Si O O Si Si Si O O Si O O O O Si Si O O O O O Si Si O Si O O O O O Si Si Si O Si Si Si Si O O O O O O Si O O O O O O O O O O Si Si Si O O Si O O Si O O O Si O O O O O Hf O O Hf O O O O Hf O O O O O O O Hf O Hf O Hf O O Hf O O Hf Hf Hf Hf O Hf Hf O O Hf O O Hf O O O O O O Hf Hf O Hf O O O O O Hf Hf Hf O O Hf O Hf O O Hf O O O O O O O O O P O O P O O P O O P O Ti O Ti P O O O O O P", "tags": "101101000001100010010001011001010111111110001101100101011110111010010001211112222122122111112211122211121112211212122121211121121212222212211222111111111111111111111111111", "positions_angstrom": [[3.036, 7.898, 9.104], [8.428, 9.501, 7.38], [1.294, 2.543, 9.528], [2.074, 5.878, 10.427], [6.46, 1.243, 5.904], [10.248, 9.116, 13.948], [7.334, 5.438, 5.621], [0.918, 10.482, 6.418], [5.293, 10.36, 8.149], [8.407, 6.592, 6.079], [3.147, 2.494, 5.987], [0.3, 4.867, 13.06], [8.002, 9.656, 10.742], [2.041, 4.934, 5.957], [6.105, 4.55, 7.871], [6.341, 0.931, 7.496], [5.338, 10.375, 9.758], [0.314, 2.493, 8.231], [7.405, 8.448, 8.076], [1.858, 10.016, 9.999], [0.814, 1.424, 7.141], [8.409, 8.034, 5.249], [5.873, 8.886, 7.687], [4.635, 5.601, 9.717], [0.693, 5.272, 6.825], [5.198, 0.122, 11.406], [3.664, 0.743, 11.345], [3.574, 0.929, 6.032], [9.287, 2.164, 8.624], [4.971, 2.956, 9.971], [3.861, 0.274, 7.508], [4.859, 9.843, 12.977], [2.281, 0.068, 5.52], [1.602, 8.808, 8.995], [3.476, 9.47, 13.814], [1.807, 4.36, 13.213], [10.19, 7.142, 12.444], [0.72, 6.307, 9.632], [8.723, 2.188, 10.133], [9.768, 5.603, 12.071], [2.23, 0.054, 11.458], [7.872, 6.982, 7.571], [10.147, 10.115, 5.47], [5.003, 0.852, 5.234], [6.023, 1.455, 11.868], [8.043, 7.951, 13.374], [0.218, 3.897, 7.49], [6.073, 2.867, 11.156], [1.061, 1.084, 11.821], [9.927, 5.966, 6.054], [1.153, 6.205, 8.053], [3.898, 7.266, 11.591], [7.592, 0.254, 5.244], [2.289, 9.536, 12.714], [3.555, 4.084, 7.998], [7.463, 3.147, 10.389], [0.459, 7.896, 9.726], [5.812, 3.993, 12.28], [0.937, 2.512, 11.11], [6.264, 4.364, 6.239], [3.462, 6.64, 10.077], [8.295, 0.654, 10.333], [10.05, 5.507, 10.452], [4.898, 4.13, 8.911], [9.832, 2.795, 11.178], [6.743, 2.852, 5.789], [3.355, 4.049, 6.372], [2.003, 3.449, 11.902], [0.94, 9.397, 7.622], [4.732, 4.597, 5.684], [8.635, 9.6, 5.771], [7.747, 8.533, 9.643], [4.574, 9.532, 22.951], [7.906, 0.105, 13.95], [10.286, 6.689, 17.44], [3.571, 0.151, 18.33], [10.102, 4.931, 18.391], [7.342, 0.786, 24.71], [2.045, 9.531, 22.744], [0.802, 2.533, 24.333], [7.342, 7.789, 24.722], [8.876, 2.628, 18.887], [7.342, 4.282, 24.716], [4.899, 4.287, 24.759], [3.862, 9.551, 19.989], [4.899, 7.781, 24.762], [4.578, 2.535, 22.946], [5.638, 6.338, 19.794], [3.839, 0.804, 21.058], [8.556, 0.755, 21.174], [6.278, 3.871, 20.666], [8.565, 1.408, 16.251], [6.047, 2.533, 24.339], [9.821, 9.532, 22.953], [7.698, 1.337, 17.948], [0.187, 9.808, 16.653], [4.831, 2.482, 20.49], [4.9, 0.785, 24.762], [7.294, 6.042, 22.761], [6.046, 9.532, 24.342], [5.731, 9.24, 20.067], [0.744, 8.626, 19.324], [9.886, 8.578, 17.918], [0.797, 6.033, 24.335], [7.972, 2.639, 20.667], [3.743, 1.048, 16.687], [3.018, 5.413, 18.794], [3.459, 7.783, 23.23], [6.042, 6.034, 24.342], [8.766, 4.374, 21.185], [8.252, 7.731, 20.951], [8.706, 7.785, 23.244], [3.277, 3.95, 20.812], [7.292, 9.534, 22.757], [7.403, 5.824, 20.551], [4.576, 6.035, 22.942], [10.155, 4.287, 24.764], [2.061, 2.1, 16.554], [2.096, 7.786, 24.708], [3.39, 7.915, 18.529], [9.822, 6.037, 22.949], [1.876, 7.103, 19.797], [7.566, 9.561, 20.583], [3.847, 2.975, 18.725], [3.462, 4.284, 23.227], [8.276, 5.267, 12.552], [0.457, 5.782, 19.918], [2.049, 2.536, 22.744], [3.154, 7.947, 21.081], [2.096, 4.28, 24.702], [4.78, 6.562, 18.159], [3.464, 0.783, 23.228], [8.71, 4.285, 23.242], [10.156, 0.785, 24.762], [9.825, 2.537, 22.95], [0.801, 9.531, 24.334], [8.262, 5.487, 18.826], [8.713, 0.784, 23.239], [2.096, 0.781, 24.698], [8.114, 9.025, 16.306], [9.666, 0.206, 15.27], [2.046, 6.04, 22.749], [10.153, 7.781, 24.766], [7.298, 2.539, 22.755], [6.107, 10.496, 16.982], [5.085, 5.014, 16.757], [2.993, 5.522, 13.192], [6.641, 3.094, 17.344], [3.358, 10.29, 15.157], [4.761, 2.649, 15.822], [3.937, 6.722, 13.043], [1.976, 3.677, 14.656], [6.648, 9.57, 11.646], [9.45, 8.395, 12.927], [5.38, 6.38, 13.392], [6.104, 7.95, 17.405], [5.756, 3.714, 16.307], [3.499, 7.803, 14.035], [0.329, 1.831, 14.812], [2.759, 3.953, 19.327], [6.616, 4.164, 15.021], [6.793, 9.391, 13.622], [8.41, 9.93, 18.754], [6.69, 5.009, 13.425], [6.595, 9.094, 16.533], [0.198, 3.827, 16.47], [9.294, 9.265, 11.649], [5.908, 8.835, 15.142], [1.361, 3.543, 19.008], [6.427, 1.464, 19.701], [1.048, 2.865, 15.702]]}, "structure_after_r2SCAN": {"cell_angstrom": [10.5, 10.5, 30.0], "elements": "O O O O Si O O Si Si Si O O Si O O O O Si Si O O O O O Si Si O Si O O O O O Si Si Si O Si Si Si Si O O O O O O Si O O O O O O O O O O Si Si Si O O Si O O Si O O O Si O O O O O Hf O O Hf O O O O Hf O O O O O O O Hf O Hf O Hf O O Hf O O Hf Hf Hf Hf O Hf Hf O O Hf O O Hf O O O O O O Hf Hf O Hf O O O O O Hf Hf Hf O O Hf O Hf O O Hf O O O O O O O O O P O O P O O P O O P O Ti O Ti P O O O O O P", "tags": "101101000001100010010001011001010111111110001101100101011110111010010001211112222122122111112211122211121112211212122121211121121212222212211222111111111111111111111111111", "positions_angstrom": [[3.044, 7.886, 9.104], [8.428, 9.501, 7.38], [1.287, 2.544, 9.525], [2.084, 5.856, 10.412], [6.46, 1.243, 5.904], [10.228, 9.114, 13.958], [7.334, 5.438, 5.621], [0.918, 10.482, 6.418], [5.293, 10.36, 8.149], [8.407, 6.592, 6.079], [3.147, 2.494, 5.987], [0.299, 4.872, 13.064], [7.98, 9.645, 10.759], [2.041, 4.934, 5.957], [6.105, 4.55, 7.871], [6.341, 0.931, 7.496], [5.305, 10.362, 9.751], [0.314, 2.493, 8.231], [7.405, 8.448, 8.076], [1.878, 10.0, 10.008], [0.814, 1.424, 7.141], [8.409, 8.034, 5.249], [5.873, 8.886, 7.687], [4.639, 5.599, 9.708], [0.693, 5.272, 6.825], [5.186, 0.103, 11.424], [3.659, 0.745, 11.349], [3.574, 0.929, 6.032], [9.287, 2.164, 8.624], [4.978, 2.948, 9.951], [3.861, 0.274, 7.508], [4.84, 9.826, 12.974], [2.281, 0.068, 5.52], [1.616, 8.802, 9.003], [3.471, 9.484, 13.862], [1.797, 4.342, 13.243], [10.167, 7.148, 12.429], [0.723, 6.298, 9.645], [8.708, 2.169, 10.135], [9.761, 5.6, 12.084], [2.232, 0.043, 11.481], [7.872, 6.982, 7.571], [10.147, 10.115, 5.47], [5.003, 0.852, 5.234], [6.018, 1.441, 11.849], [8.017, 7.941, 13.372], [0.218, 3.897, 7.49], [6.064, 2.862, 11.163], [1.045, 1.063, 11.794], [9.927, 5.966, 6.054], [1.153, 6.205, 8.053], [3.892, 7.254, 11.6], [7.592, 0.254, 5.244], [2.288, 9.544, 12.742], [3.555, 4.084, 7.998], [7.453, 3.134, 10.383], [0.465, 7.889, 9.712], [5.788, 3.984, 12.279], [0.927, 2.501, 11.116], [6.264, 4.364, 6.239], [3.469, 6.634, 10.096], [8.269, 0.633, 10.298], [10.054, 5.499, 10.454], [4.898, 4.13, 8.911], [9.82, 2.764, 11.172], [6.743, 2.852, 5.789], [3.355, 4.049, 6.372], [1.976, 3.438, 11.914], [0.94, 9.397, 7.622], [4.732, 4.597, 5.684], [8.635, 9.6, 5.771], [7.747, 8.528, 9.636], [4.64, 9.59, 23.044], [7.881, 0.121, 13.928], [10.243, 6.733, 17.484], [3.583, 0.163, 18.396], [10.113, 4.976, 18.476], [7.409, 0.844, 24.803], [2.111, 9.588, 22.838], [0.869, 2.59, 24.426], [7.409, 7.846, 24.815], [8.926, 2.651, 18.963], [7.409, 4.339, 24.81], [4.966, 4.344, 24.852], [3.928, 9.614, 20.112], [4.966, 7.838, 24.855], [4.644, 2.592, 23.039], [5.681, 6.407, 19.866], [3.928, 0.868, 21.131], [8.582, 0.814, 21.245], [6.308, 3.95, 20.804], [8.543, 1.414, 16.296], [6.114, 2.591, 24.432], [9.888, 9.59, 23.046], [7.754, 1.369, 18.06], [0.181, 9.814, 16.681], [4.858, 2.57, 20.592], [4.967, 0.843, 24.855], [7.36, 6.099, 22.854], [6.113, 9.59, 24.436], [5.803, 9.327, 20.132], [0.814, 8.652, 19.373], [9.931, 8.618, 18.021], [0.864, 6.091, 24.428], [8.006, 2.701, 20.77], [3.789, 1.066, 16.783], [3.078, 5.448, 18.815], [3.526, 7.84, 23.323], [6.108, 6.091, 24.436], [8.817, 4.424, 21.261], [8.313, 7.772, 21.016], [8.773, 7.842, 23.337], [3.288, 3.994, 20.825], [7.359, 9.592, 22.85], [7.433, 5.872, 20.672], [4.643, 6.093, 23.036], [10.221, 4.344, 24.857], [2.074, 2.074, 16.564], [2.162, 7.844, 24.802], [3.452, 7.955, 18.62], [9.889, 6.094, 23.042], [1.96, 7.143, 19.888], [7.63, 9.597, 20.708], [3.9, 3.0, 18.751], [3.529, 4.342, 23.32], [8.266, 5.237, 12.528], [0.514, 5.831, 19.954], [2.116, 2.593, 22.838], [3.223, 8.007, 21.16], [2.162, 4.338, 24.795], [4.831, 6.611, 18.238], [3.531, 0.841, 23.321], [8.777, 4.343, 23.335], [10.222, 0.842, 24.855], [9.892, 2.594, 23.043], [0.868, 9.588, 24.427], [8.283, 5.517, 18.93], [8.779, 0.842, 23.332], [2.162, 0.839, 24.791], [8.09, 9.101, 16.288], [9.62, 0.2, 15.342], [2.113, 6.097, 22.842], [10.22, 7.839, 24.859], [7.364, 2.596, 22.848], [6.077, 10.557, 17.01], [5.151, 5.071, 16.792], [2.984, 5.513, 13.183], [6.732, 3.156, 17.35], [3.386, 10.312, 15.191], [4.788, 2.695, 15.887], [3.923, 6.716, 13.065], [1.974, 3.657, 14.667], [6.62, 9.552, 11.64], [9.426, 8.393, 12.948], [5.365, 6.374, 13.406], [6.132, 8.002, 17.431], [5.783, 3.754, 16.368], [3.476, 7.802, 14.041], [0.316, 1.82, 14.839], [2.806, 3.986, 19.337], [6.611, 4.206, 15.01], [6.774, 9.388, 13.659], [8.444, 9.959, 18.817], [6.682, 5.006, 13.433], [6.581, 9.162, 16.57], [0.209, 3.821, 16.484], [9.269, 9.264, 11.659], [5.867, 8.898, 15.175], [1.414, 3.587, 18.99], [6.454, 1.59, 19.725], [1.047, 2.839, 15.736]]}, "notes_on_the_results": {"note": "This is one small cell. Its step scatters from cell to cell by 0.6 to 1.2 V, depending on the layer, so only the mean of many is a prediction. A state's shares are as the DFT code divides it among the atoms, and another division would give other shares. In 32 of the 112 cells in the mean, cutting 3 bonds or fewer would part the two films. The other 80 have a mean shift of −0.44 ± 0.11 V."}, "run_times": ["melt and quench of 2 cells with the learned potential PET-MAD, 64 runs (171 atoms): 2,286 to 6,537 s each on 4 vCPUs (AMD EPYC, Intel Xeon).", "r²SCAN relaxation, 127 runs (171 atoms): 95 to 1,172 s each on 16 vCPUs (AMD EPYC, Intel Xeon).", "HSE06 single point, 3 runs (171 atoms): 509 to 821 s each on 16 vCPUs (AMD EPYC, Intel Xeon)."]}